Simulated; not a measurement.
{"formula": "LiBa4Ga5Se12", "space_group": "P-42_1c", "property": "relaxed structure and ground state", "method": {"name": "HSE06", "program": "VASP 6.6.1", "in_general": "The crystal is relaxed with density functional theory in VASP, a plane-wave PAW code, using HSE06, a hybrid functional with a quarter of exact exchange at short range, with spin. DFT starts from a learned potential's guess (PET-MAD or PET-OMat) where that lies near the starting structure, and from the starting structure too where the guess goes far. A few collinear magnetic orders are tried wherever a moment survives, and the relaxation keeps the starting symmetry unless such an order lowers it. All this is at 0 K, for perfectly ordered crystals, without zero-point energy, spin–orbit coupling, a Hubbard U or long-range dispersion forces. VASP gives the energies, forces and stresses, and our own optimiser moves the atoms and the cell, with the stress corrected for the finite cutoff."}, "structure": {"cell": {"a": 13.756, "c": 6.534}, "sites": [["Li", "2a", 0, 0, 0], ["Ba", "8e", 0.021, 0.3069, 0.053], ["Ga", "2b", 0, 0, 0.5], ["Ga", "8e", 0.1424, 0.7561, 0.5532], ["Se", "8e", 0.0151, 0.6413, 0.553], ["Se", "8e", 0.0965, 0.9045, 0.733], ["Se", "8e", 0.1959, 0.7916, 0.208]], "relaxed_in": "HSE06", "starting_structure": "a measured one from the Crystallography Open Database", "before_relaxation": {"space_group": "P-42_1c", "cell": {"a": 13.591, "c": 6.515}, "sites": [["Li", "2a", 0, 0, 0], ["Ba", "8e", 0.0224, 0.2997, 0.0478], ["Ga", "2b", 0, 0, 0.5], ["Ga", "8e", 0.1416, 0.7566, 0.553], ["Se", "8e", 0.0123, 0.6405, 0.5455], ["Se", "8e", 0.0896, 0.9, 0.7392], ["Se", "8e", 0.196, 0.7919, 0.2097]]}}, "values": {"volume_Å3_per_atom": 28.1, "density_g_per_cm3": 4.98, "formation_energy_eV_per_atom": -1.392, "magnetic_order": "none"}, "measured": ["Measured at 93 K: a = 13.591 Å and c = 6.515 Å (Yin et al., Dalton Transactions, 2012; COD 7018053). The relaxed volume is 2.7% larger. In the measured cell, the relaxed fractional coordinates put every atom within 0.12 Å of its measured place."], "notes_on_the_results": {"notes": ["Relaxed LiBa₄Ga₅Se₁₂: space group P-42_1c, 44 atoms in the primitive cell, 28.10 Å³ per atom, 4.98 g/cm³", "Neighbours: Li has 4 Se at 2.56 Å [LiSe₄ tetrahedron, angles 94 to 118°]. Ba has 9 Se (7 at 3.31 to 3.45 and 2 at 3.93 to 4.20 Å) and 3 Ga (1 at 3.87 and 2 at 4.06 Å) [1 more Se at 4.86 Å]. Ga1 and Ga2 have 4 Se at 2.36 to 2.44 Å [GaSe₄ tetrahedron, angles 102 to 114°]. Se1 has 1 Ga at 2.36 Å and 4 Ba (2 at 3.31 and 2 at 3.38 Å). Se2 has 2 Ga at 2.41 and 2.44 Å, 1 Li at 2.56 Å and 2 Ba at 3.37 and 3.93 Å. Se3 has 2 Ga at 2.42 and 2.43 Å (109° apart) and 3 Ba (1 at 3.43, 1 at 3.45 and 1 at 4.20 Å). The shortest Li–Ga distance is 3.27 Å and Ga–Ga 3.90 Å.", "Formation energy: −1.392 eV per atom, from bcc Li (space group Im-3m), bcc Ba (space group Im-3m), α-Ga (space group Cmce) and trigonal Se (space group P3_121).", "Magnetism: no moments.", "r²SCAN had relaxed the crystal to 28.06 Å³ per atom.", "Band gap (HSE06): no result, since the search for the band edges couldn't be completed."]}, "run_times": {"this_calculation": ["The learned potential PET-MAD, first guess at the structure, which DFT may not use (44 atoms): 14 s on 4 vCPUs (Intel Xeon).", "VASP, r²SCAN single point, 4 runs (44 atoms): from 17 min (2 k-points) to 38 min (24 k-points) on 16 vCPUs (AMD EPYC), summing to 1.9 h.", "The learned potential PET-OMat, finite-difference Hessian to precondition DFT's relaxation, 2 runs (44 atoms): 13 to 14 s each on 4 vCPUs.", "VASP, r²SCAN relaxation (44 atoms, 4 k-points, 3 steps): 22 min on 16 vCPUs (Intel Xeon).", "VASP, HSE06 relaxation (44 atoms, 2 k-points, 3 steps): 67 min on 32 vCPUs (Intel Xeon).", "VASP, r²SCAN single point with band energies (44 atoms, 8 k-points, bands at 52 k-points): 85 min on 16 vCPUs (AMD EPYC).", "Together these used 95 vCPU-hours."]}}